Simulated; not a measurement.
{"formula": "La3Al2Si2", "space_group": "C2/m", "property": "plasma frequency and Fermi velocity", "method": {"name": "r²SCAN", "program": "The DFT code and BoltzTraP2 26.3.1", "known_error": "In our tests on 28 metals, its plasma frequencies missed the measured ones by 13% in the median and were mostly too high, most of all in the magnets Fe and FeSn, at 1.7 and 2.6 times the measured."}, "notes": ["BoltzTraP2 interpolated the bands from 6697 irreducible k-points. The sums over the Fermi surface are at 300 K, without spin–orbit coupling. The plasma frequency is Drude's, unscreened. All electrons are taken to have one mean free path λ, which isn't calculated. Correlations that make electrons heavier are left out."], "caution": "The crystal's structure or ground state is in some doubt; see the notes after the results.", "values": {"plasma_frequency_eV": 2.54, "rms_fermi_velocity_1e5_m_per_s": 3.43, "resistivity_times_mean_free_path_1e-16_ohm_m2": 28.9, "lowest_plasma_frequency_eV": 2.26, "highest_plasma_frequency_eV": 2.96, "resistivity_times_mean_free_path_along_best_axis_1e-16_ohm_m2": 23.1, "resistivity_times_mean_free_path_along_worst_axis_1e-16_ohm_m2": 34.2}, "structure": {"cell": {"a": 11.334, "b": 4.575, "c": 7.241, "beta": 110.1}, "sites": [["La", "2a", 0, 0, 0], ["La", "4i", 0.1757, 0, 0.5978], ["Al", "4i", 0.2959, 0, 0.0843], ["Si", "4i", 0.4873, 0, 0.6649]], "relaxed_in": "r²SCAN", "starting_structure": "a calculated one from the Alexandria database"}, "ground_state": {"method": "r²SCAN", "program": "dft", "energy_above_hull_meV_per_atom": 62, "magnetic_order": "none"}, "notes_on_the_results": {"notes": ["The plasma frequency is 2.96 eV at 11° from c, 2.36 along b and 2.26 at 11° from the normal to the bc plane, with a root mean square of 2.54. On their own k-mesh, these sums have 0.53 states per eV and atom at the Fermi level.", "The resistivity times λ is 23.1 × 10⁻¹⁶ Ω m² at 6° from c, 32.0 along b and 34.2 at 6° from the normal to the bc plane, with a harmonic mean of 28.9.", "The remaining notes are on the crystal's structure and ground state.", "The crystal lies 62 meV per atom above another structure of this formula, one built by analogy with a form of Ba₃Al₂Si₂, in space group Immm."]}, "run_times": {"this_property": ["r²SCAN single point with band energies, 11 runs (7 atoms, 288 k-points): from 6 s (bands at 320 k-points) to 37 s (bands at 826 k-points) on 16 vCPUs, summing to 3.2 min.", "BoltzTraP2, band interpolation and Boltzmann transport, 4 runs (7 atoms, 5 bands): from 3 s (134 irreducible k-points) to 23 s (2,360 irreducible k-points) on 4 vCPUs (Intel Xeon), summing to 34 s.", "BoltzTraP2, band interpolation and Boltzmann transport (7 atoms, 5 bands, 6,697 irreducible k-points): 1.7 min on 32 vCPUs (Intel Xeon).", "Together these used 1.8 vCPU-hours."]}}